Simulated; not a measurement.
{"formula": "ErPtBi", "space_group": "F-43m", "property": "surface energy and work function", "of": {"face": "(1 0 0)", "termination": "half a plane of Pt, with ErBi at 1.66 Å beneath it as cut"}, "method": {"name": "r²SCAN on a slab", "program": "our DFT code", "known_error": "In our r²SCAN tests, work functions were 0.2 eV too low on average and up to 0.7 (37 faces of 16 crystals), and five elements' mean surface energies within 21% of measurement; compounds' are untested."}, "notes": ["The surface stress is rough: in our test on one face of a metal, it went from 0.8 to 1.9 N/m with the mesh and the thickness.", "The cut leaves half of one plane on each side, and a face that ends in a whole plane can have very different values.", "The cut breaks 9.0 Er–Bi (3.33 Å), 9.0 Er–Pt (2.88 Å) and 9.0 Pt–Bi (2.88 Å) bonds per nm², for the two new faces together.", "The slab is bare and stoichiometric. A learned potential (PET-OMat) chose its cut and starting positions, from which r²SCAN relaxed it. A reconstruction may have been missed, and no other thickness was tried.", "The values leave out spin–orbit coupling.", "The remaining notes are on the crystal's structure and ground state.", "Er is calculated as trivalent, with its 4f electrons held in the core, so their moment and levels are left out. Its PAW file is pslibrary's, regenerated with an added f projector that was set by agreement with VASP.", "The ground state's values with spin–orbit coupling are our DFT code's without it, plus the changes that VASP finds in r²SCAN, since our DFT code can't add it with our PAW files that hold 4f electrons in the core."], "caution": "The crystal's structure or ground state is in some doubt; see the notes after the results.", "values": {"surface_energy_J_per_m2": 1.15, "work_function_eV": 3.84, "tensile_surface_stress_averaged_over_directions_N_per_m": 0.3, "outer_atoms_move_out_from_slab_middle_A": {"Pt": -0.52}}, "structure": {"cell": {"a": 6.652}, "sites": [["Er", "4a", 0, 0, 0], ["Pt", "4c", 0.25, 0.25, 0.25], ["Bi", "4b", 0.5, 0.5, 0.5]], "relaxed_in": "r²SCAN", "starting_structure": "a calculated one from the Materials Project", "slab": {"atoms": 30, "thickness_A": 16.6, "surface_cell": {"a": 6.65, "b": 6.65, "gamma": 90.0}}}, "ground_state": {"method": "r²SCAN", "program": "our DFT code", "energy_above_hull_meV_per_atom": 0, "magnetic_order_without_4f_moments": "none"}, "notes_on_the_results": {"notes": ["Another cut of this face gives 1.25 J/m², as the mean of its two sides.", "The remaining notes are on the crystal's structure and ground state.", "The ground state's bands, in r²SCAN, touch or overlap only slightly, and that functional can close a real gap."]}, "run_times": {"this_property": ["The learned potential PET-OMat, first guess at the structure, which DFT may not use (3 atoms): 9 s on 4 vCPUs (AMD EPYC).", "The learned potential PET-OMat, screening and relaxations of candidate slabs, 3 runs (at most 112 atoms): from 21 s (1 face) to 89 s (8 faces) on 16 vCPUs (AMD EPYC), summing to 2.3 min.", "Our DFT code, r²SCAN relaxation in a fixed cell, 4 runs (cell with vacuum): from 10 s (12 atoms, 64 k-points, 4 steps) to 38 s (30 atoms, 36 k-points, 4 steps) on 16 vCPUs (AMD EPYC), summing to 94 s.", "Our DFT code, r²SCAN single point, 3 runs (cell with vacuum): from 24 s (15 atoms, 144 k-points) to 45 s (30 atoms, 81 k-points) on 16 vCPUs (AMD EPYC), summing to 96 s.", "Our DFT code, r²SCAN single point, 5 runs: from 61 s (3 atoms, 2,448 k-points) to 2.4 min (3 atoms, 3,024 k-points) on 4 vCPUs (Intel Xeon), summing to 7.7 min.", "Together these used 2.0 vCPU-hours.", "These runs were for 4 cuts of its faces together."]}}